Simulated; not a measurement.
{"formula": "MgSn2O5", "space_group": "Cmcm", "property": "point defect", "of": {"defect": "interstitial H"}, "method": {"name": "DD-RSH-CAM supercell at one k-point, with the atoms held where r²SCAN left them after a search in PBEsol, and corrected for its size", "program": "VASP 6.6.1, with our DFT code for the band gap and the permittivities, and pydefect 0.10.1 for the correction", "known_error": "Hydrogen's levels were 0.13 eV from measured ones on average in eight semiconductors, though in wide gaps it came out deep where a shallow state is also seen."}, "notes": ["Charges from +1 to −1 were calculated, in a supercell of 80 atoms whose images lie 10.2 Å apart. There, at one mean-value k-point, away from Γ, VASP relaxed eleven defect structures with PBEsol, and then, with r²SCAN, the best at each charge that the defect held. A relaxation stops, often at its first step in the second functional, once it is predicted to gain under 4 meV more in the first or 8 meV in the second, and that gain is counted. One that runs out of steps may have up to 50 meV left. The size correction (after Kumagai and Oba) uses a static permittivity of 8.1 to 10.8 by axis.", "VASP then ran DD-RSH-CAM on four of the defect's structures and on the perfect cell, with the atoms held. Those are the states that were stable in r²SCAN or might become so, and the hybrid hasn't tested any other charge. The valence-band top is the perfect cell's highest level, moved by r²SCAN's step from its k-point to the true top, and the gap of 5.2 eV is DD-RSH-CAM's by our DFT code. These values leave out spin–orbit coupling, which hardly changes the ground state's gap. DD-RSH-CAM's share of exact exchange falls from 100% at short range to 28% at long range, which is the inverse of the crystal's electronic permittivity, and is half way between at 0.4 Å.", "Only its likeliest places were calculated, so a lower one may have been missed. Only the nearest neighbours are listed, so longer bonds may be left out.", "The remaining notes are on the crystal's structure and ground state.", "The gap in r²SCAN is typically 20 to 30% too narrow, by our tests."], "caution": "Some of these results are doubtful; see the notes after them.", "structure": {"cell": {"a": 3.941, "b": 10.319, "c": 10.214}, "sites": [["Mg", "4c", 0, 0.1877, 0.25], ["Sn", "8f", 0, 0.1356, 0.5666], ["O", "4c", 0, 0.7745, 0.25], ["O", "8f", 0, 0.0516, 0.1151], ["O", "8f", 0, 0.3059, 0.0642]], "relaxed_in": "r²SCAN", "starting_structure": "a calculated one from the Materials Project"}, "values": {"host_band_gap_eV": 5.23, "stable_charges": [1, 0], "transition_levels": [{"charges": "+1/0", "above_valence_band_eV": 5.18, "below_conduction_band_eV": 0.05, "kind": "shallow donor"}]}, "ground_state": {"method": "r²SCAN", "program": "our DFT code", "energy_above_hull_meV_per_atom": 57, "magnetic_order": "none"}, "notes_on_the_results": {"notes": ["As the Fermi level rises through the gap, the defect's charge goes from +1 to 0. (+1/0) is shallow: no deeper state of its electron was found, and a hydrogen-like model with a calculated band mass of 0.3 free-electron masses binds it by roughly 0.048 eV. No negative state was found to be stable in the gap (though the crossing (+1/−1) lies only 0.42 eV inside the conduction band).", "Counting from the valence-band top, the study from r²SCAN's energies, in HSE06's gap of 3.6 eV, has (+1/0) shallow, about 0.048 eV from the conduction-band bottom by a hydrogen-like model.", "At a charge of +1, it has 1 O at 1.00 Å.", "These further numbers aren't settled. Another state at a charge of 0 isn't counted, since some of the charge is in a band. If it is counted, then by DD-RSH-CAM's own states, at +1, 0 and −1, (+1/0) lies 0.12 eV inside the conduction band. The energy of so spread an electron depends on the cell. At its one k-point, the perfect crystal's lowest empty level lies 0.77 eV above the conduction-band bottom, and the electron gains up to 0.50 eV by exchange with itself.", "A shallow level's depth isn't the hybrid's own, since the model takes its mass and permittivity from the study in r²SCAN. In our tests on nine oxides of Zn, Cd or main-group metals, DD-RSH-CAM's gap was always wider than the measured one, by 0.7 eV on average. So this gap may be too wide, and levels may lie nearer one edge or both than is given."]}, "run_times": {"this_property": ["Our DFT code, r²SCAN DFPT permittivity and Born charges with their ground state (16 atoms, 80 k-points, further k-points of its own for the field's response): 52 s on 4 vCPUs (Intel Xeon 6975P-C).", "Our DFT code, RPA@r²SCAN dielectric matrix at one q-point with its ground state (16 atoms, 3 k-points, 867 empty bands, 150 eV screening cutoff): 14 s on 16 vCPUs (AMD EPYC).", "Our DFT code, DD-RSH-CAM single point (16 atoms, 81 k-points): 59 s on 16 vCPUs (AMD EPYC).", "Our DFT code, DD-RSH-CAM's screened stand-in single point with band energies (16 atoms, 81 k-points, bands at 3 k-points): 2.7 min on 16 vCPUs (AMD EPYC).", "Our DFT code, r²SCAN single point (16 atoms, 48 k-points): 13 s on 4 vCPUs (Intel Xeon Platinum 8488C).", "Our DFT code, HSE06 single point with band energies (16 atoms, 81 k-points, bands at 3 k-points): 86 s on 16 vCPUs (AMD EPYC).", "Our DFT code, r²SCAN single point with band energies (16 atoms, 96 k-points, bands at 4 k-points): 8 s on 4 vCPUs (Intel Xeon 6975P-C).", "Our DFT code, r²SCAN DFPT Γ-point phonons, permittivity and Born charges with their ground state (16 atoms, 80 k-points, further k-points of its own for the field's response): 88 s on 4 vCPUs (Intel Xeon 6975P-C).", "pydefect, finite-size charge corrections, 18 runs: 2 to 4 s each on 4 vCPUs, summing to 42 s.", "Its runs, timed or not, include those on the perfect crystal, and the semilocal search for the defect's structures."]}}